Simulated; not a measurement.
{"material": "amorphous Ti₀.₉Dy₀.₁O₁.₉₅ on Ga₂AsP", "family": "amorphous insulators on silicon, germanium and other cubic channels", "design": {"channel": "Ga2AsP", "host": "Ti", "guest": "Dy", "share": 0.1, "nitrogen": 0}, "what": "one cell of amorphous Ti₀.₉Dy₀.₁O₁.₉₅", "formula": "Dy4Ti32O70", "method": "Quenched from the melt with the learned potential PET-MAD, which also gave the vibrations, and relaxed with its cell in r²SCAN (our DFT code). The gap with vibrations is from one snapshot, so its difference from the gap at rest is noisy. A gap is at Γ. It passes over one filled level for every 20 anions, and up to as many empty ones that are spread over fewer than ten atoms. The number of empty levels that are passed over is 1 in r²SCAN, 1 in HSE06, and in dielectric-dependent PBE0 1 at rest and 0 in the snapshot. So those four gaps may not all end on the same level. With no empty level passed over in each, and the same filled ones, the gaps would be 3.38, 4.58, 5.00 and 4.67 eV. Our DFT code is version 0.2.0, and VASP is version 6.6.1, in our patched build r10. PET-MAD gives forces in two ways, as the gradient of its energy and by a quicker direct prediction, which needn't agree with it. This cell was quenched with the gradient, and the glasses in the method's own check against measurements with the direct forces. The optical permittivity is from r²SCAN in VASP.", "check_against_measurements": {"summary": "This method failed its check, against internal photoemission from one group on 12 channels and photoemission from seven groups on silicon. Between channels, a change in the insulator's conduction edge over the channel's valence edge was 0.68 eV off (root mean square), where 0.5 was allowed and predicting no change gives 0.70. A change of insulator was 0.69 eV off for electrons, against 0.64, and 0.87 for holes, against 0.92. Without silica, both were about twice as far off as predicting no change. Against internal photoemission, the conduction edges of insulators other than silica lay 0.5 eV too low on silicon, on average, and 0.5 eV too high on germanium. Barriers for holes were 0.7 eV too high on average, and Al₂O₃'s and HfO₂'s on silicon 0.9 to 2.3 eV too high. Nine of the alloy channels weren't compared, SiGe among them. The channel's gap, which the barrier for electrons subtracts, is unchecked, as are the density, the permittivity and the bonds.", "properties": {}}, "known_limit": "Where our DFT code holds a lanthanide's 4f shell in the core, it uses pslibrary's PAW files with an added f projector. That projector was set by agreement with VASP, so a repeat in VASP isn't wholly independent.", "caveats": ["The learned potential treated Dy as Y. DFT has Dy with its 4f shell in the core, so the edges leave out any 4f levels.", "By our own rule, a cell is partly crystallised if its cations' strongest Bragg peak is over half a perfect crystal's. Glassy ones have 0.15 to 0.4 of it, and some lie between.", "The hybrid's gaps of these glasses can miss those of real films by about 2 eV either way. Silica's is 9.9 eV against a measured 8.9 (Afanas'ev and Stesmans, 2000)."], "quench_ps": 13.8, "partly_crystallised": false, "density_g_cm3": 4.008, "optical_permittivity_zz": 4.666, "gap_ev": {"r2scan": 3.5, "hse06": 4.704, "dielectric_dependent_pbe0": 5.124, "dielectric_dependent_pbe0_with_vibrations": 4.666}, "cations": {"Dy": {"anions_around": 7.25, "median_bond_angstrom": 2.362}, "Ti": {"anions_around": 5.344, "median_bond_angstrom": 1.938}}, "largest_force_left_ev_angstrom": 0.049, "structure_from_learned_potential": {"lattice_angstrom": [[11.195, 0.0, 0.0], [0.0, 11.195, 0.0], [0.0, 0.0, 11.195]], "sites_fractional": [["O", 0.0292, 0.4516, 0.1099], ["Dy", 0.8253, 0.1467, 0.6966], ["Ti", 0.8404, 0.8427, 0.753], ["Ti", 0.4643, 0.4668, 0.4285], ["Ti", 0.3688, 0.8627, 0.7322], ["Ti", 0.1538, 0.5558, 0.487], ["O", 0.0093, 0.6407, 0.5173], ["O", 0.639, 0.0186, 0.0051], ["O", 0.3646, 0.9382, 0.5725], ["O", 0.0694, 0.3999, 0.4793], ["O", 0.4617, 0.3087, 0.3713], ["O", 0.0792, 0.8897, 0.4502], ["O", 0.6864, 0.2647, 0.6188], ["Ti", 0.402, 0.7512, 0.4979], ["O", 0.8116, 0.9913, 0.8352], ["Ti", 0.1172, 0.3255, 0.6363], ["Dy", 0.1446, 0.7741, 0.982], ["Ti", 0.3068, 0.1806, 0.1121], ["Dy", 0.8478, 0.0539, 0.0171], ["Ti", 0.913, 0.3428, 0.4799], ["O", 0.4668, 0.9236, 0.8412], ["O", 0.137, 0.5989, 0.8849], ["O", 0.6233, 0.0536, 0.4387], ["O", 0.6212, 0.0899, 0.7534], ["O", 0.8396, 0.6686, 0.734], ["Ti", 0.116, 0.0138, 0.1602], ["Ti", 0.6511, 0.9181, 0.1671], ["O", 0.59, 0.4122, 0.0162], ["O", 0.3015, 0.4364, 0.453], ["Ti", 0.2362, 0.609, 0.7434], ["O", 0.0372, 0.0683, 0.2901], ["O", 0.7888, 0.8989, 0.6171], ["O", 0.36, 0.5204, 0.7737], ["O", 0.3618, 0.8463, 0.3508], ["O", 0.4484, 0.7397, 0.6582], ["Ti", 0.3065, 0.2666, 0.3938], ["O", 0.3667, 0.483, 0.0192], ["Ti", 0.7431, 0.377, 0.9357], ["Ti", 0.2908, 0.0965, 0.5996], ["O", 0.6952, 0.8045, 0.8358], ["O", 0.4167, 0.1835, 0.6281], ["O", 0.2585, 0.7685, 0.8112], ["O", 0.8674, 0.1753, 0.4672], ["Ti", 0.5944, 0.3458, 0.1907], ["Ti", 0.7136, 0.8524, 0.4558], ["O", 0.5505, 0.8461, 0.4795], ["O", 0.5018, 0.3416, 0.8076], ["O", 0.2335, 0.9923, 0.7343], ["O", 0.9624, 0.2916, 0.6491], ["Ti", 0.3696, 0.8647, 0.1838], ["O", 0.841, 0.9634, 0.4045], ["O", 0.9133, 0.3493, 0.3182], ["O", 0.1689, 0.856, 0.2085], ["O", 0.5243, 0.8125, 0.1239], ["O", 0.1382, 0.1621, 0.0663], ["O", 0.9484, 0.7692, 0.2614], ["O", 0.6765, 0.2711, 0.3108], ["Ti", 0.02, 0.5082, 0.9613], ["O", 0.0248, 0.9507, 0.0477], ["Ti", 0.8557, 0.7178, 0.134], ["Ti", 0.4347, 0.3567, 0.9707], ["O", 0.6959, 0.8294, 0.2917], ["O", 0.7697, 0.3424, 0.1069], ["O", 0.861, 0.4936, 0.9263], ["Ti", 0.8856, 0.432, 0.1876], ["O", 0.6849, 0.4756, 0.7979], ["O", 0.8245, 0.5746, 0.2159], ["O", 0.7585, 0.7017, 0.4866], ["O", 0.3493, 0.101, 0.424], ["O", 0.5257, 0.4711, 0.5824], ["O", 0.1663, 0.6309, 0.3455], ["Ti", 0.1408, 0.2243, 0.9], ["Ti", 0.0884, 0.7764, 0.3322], ["Ti", 0.5593, 0.2263, 0.6956], ["O", 0.5005, 0.9932, 0.2455], ["O", 0.7519, 0.0664, 0.2041], ["O", 0.5431, 0.4853, 0.2452], ["O", 0.1914, 0.2129, 0.5195], ["O", 0.5453, 0.6269, 0.8634], ["O", 0.1468, 0.4861, 0.6677], ["O", 0.4481, 0.6296, 0.4101], ["O", 0.998, 0.0442, 0.6186], ["O", 0.3206, 0.7446, 0.0817], ["O", 0.2534, 0.6659, 0.572], ["Ti", 0.5225, 0.5013, 0.7435], ["Ti", 0.9817, 0.021, 0.441], ["Dy", 0.5017, 0.6225, 0.0661], ["Ti", 0.6258, 0.9609, 0.8604], ["O", 0.0715, 0.3625, 0.8892], ["O", 0.2516, 0.2546, 0.2457], ["O", 0.9758, 0.6789, 0.0308], ["O", 0.2984, 0.0161, 0.1286], ["O", 0.0184, 0.1105, 0.8625], ["O", 0.4613, 0.2586, 0.1169], ["Ti", 0.7124, 0.6356, 0.8693], ["Ti", 0.4701, 0.9864, 0.4043], ["O", 0.7903, 0.8647, 0.081], ["O", 0.8227, 0.4642, 0.5342], ["Ti", 0.7409, 0.129, 0.3548], ["O", 0.0103, 0.8551, 0.7965], ["Ti", 0.8606, 0.615, 0.5727], ["Ti", 0.0712, 0.9981, 0.7534], ["O", 0.3081, 0.2402, 0.9525], ["O", 0.7093, 0.648, 0.0273], ["O", 0.1944, 0.2161, 0.7389], ["O", 0.7871, 0.2361, 0.8828]]}, "structure_after_r2scan": {"lattice_angstrom": [[11.31, 0.135, 0.287], [0.135, 11.334, -0.154], [0.287, -0.154, 10.682]], "sites_fractional": [["O", 0.0458, 0.455, 0.1088], ["Dy", 0.8326, 0.1599, 0.7056], ["Ti", 0.8541, 0.8215, 0.7492], ["Ti", 0.4675, 0.4837, 0.4176], ["Ti", 0.3625, 0.8776, 0.7452], ["Ti", 0.1553, 0.5536, 0.4756], ["O", 0.0051, 0.6489, 0.4833], ["O", 0.6458, 0.0143, 0.0057], ["O", 0.3667, 0.9489, 0.5775], ["O", 0.0697, 0.4082, 0.4758], ["O", 0.4655, 0.3205, 0.3562], ["O", 0.0611, 0.8869, 0.4532], ["O", 0.6993, 0.282, 0.6334], ["Ti", 0.384, 0.7633, 0.4977], ["O", 0.8176, 0.9808, 0.8125], ["Ti", 0.1099, 0.3452, 0.6527], ["Dy", 0.1406, 0.7648, 0.0025], ["Ti", 0.3007, 0.1791, 0.1082], ["Dy", 0.8561, 0.0461, 0.0097], ["Ti", 0.9171, 0.3405, 0.4703], ["O", 0.47, 0.9355, 0.8453], ["O", 0.1536, 0.5952, 0.8906], ["O", 0.589, 0.1107, 0.5026], ["O", 0.6349, 0.0899, 0.7465], ["O", 0.8473, 0.6493, 0.7448], ["Ti", 0.1172, 0.008, 0.1631], ["Ti", 0.6575, 0.9193, 0.1599], ["O", 0.5805, 0.407, 0.0171], ["O", 0.3053, 0.4516, 0.4467], ["Ti", 0.2473, 0.623, 0.7403], ["O", 0.0257, 0.0606, 0.2959], ["O", 0.8403, 0.8176, 0.5873], ["O", 0.3688, 0.5271, 0.7494], ["O", 0.3756, 0.8664, 0.3522], ["O", 0.4343, 0.752, 0.6589], ["Ti", 0.3117, 0.2793, 0.3941], ["O", 0.367, 0.4809, 0.0153], ["Ti", 0.7384, 0.372, 0.9438], ["Ti", 0.2824, 0.111, 0.6104], ["O", 0.6919, 0.8033, 0.8202], ["O", 0.4013, 0.1761, 0.6685], ["O", 0.2582, 0.7778, 0.8284], ["O", 0.8568, 0.1713, 0.463], ["Ti", 0.582, 0.3396, 0.1959], ["Ti", 0.7161, 0.8174, 0.4389], ["O", 0.5679, 0.8621, 0.4874], ["O", 0.5048, 0.3373, 0.7935], ["O", 0.2201, 0.992, 0.7425], ["O", 0.9622, 0.2965, 0.6463], ["Ti", 0.3575, 0.8597, 0.1827], ["O", 0.8037, 0.9624, 0.4227], ["O", 0.9165, 0.3451, 0.302], ["O", 0.1689, 0.8538, 0.2119], ["O", 0.5181, 0.8367, 0.1271], ["O", 0.1355, 0.1559, 0.0687], ["O", 0.9472, 0.7694, 0.2545], ["O", 0.6705, 0.2601, 0.3132], ["Ti", 0.0264, 0.5116, 0.9613], ["O", 0.0366, 0.9439, 0.0412], ["Ti", 0.8416, 0.7172, 0.1381], ["Ti", 0.4316, 0.3507, 0.9628], ["O", 0.7089, 0.7967, 0.2659], ["O", 0.7483, 0.3447, 0.1216], ["O", 0.8696, 0.4609, 0.9675], ["Ti", 0.8827, 0.4316, 0.169], ["O", 0.6943, 0.4749, 0.805], ["O", 0.8274, 0.57, 0.2204], ["O", 0.7295, 0.6628, 0.478], ["O", 0.3539, 0.1165, 0.4295], ["O", 0.5405, 0.4743, 0.5663], ["O", 0.1811, 0.6343, 0.3324], ["Ti", 0.133, 0.2275, 0.9019], ["Ti", 0.0731, 0.7616, 0.3455], ["Ti", 0.5711, 0.2053, 0.6581], ["O", 0.5738, 0.0158, 0.2905], ["O", 0.7724, 0.0589, 0.2017], ["O", 0.544, 0.4917, 0.2451], ["O", 0.2058, 0.2474, 0.5317], ["O", 0.5398, 0.6236, 0.8606], ["O", 0.1459, 0.5084, 0.6615], ["O", 0.4487, 0.6451, 0.4055], ["O", 0.9909, 0.0456, 0.6187], ["O", 0.326, 0.729, 0.0907], ["O", 0.2442, 0.6843, 0.5641], ["Ti", 0.5315, 0.4874, 0.7371], ["Ti", 0.954, 0.0122, 0.445], ["Dy", 0.4964, 0.6158, 0.0733], ["Ti", 0.6304, 0.9604, 0.851], ["O", 0.0767, 0.3692, 0.8585], ["O", 0.2463, 0.2609, 0.2475], ["O", 0.9663, 0.672, 0.0208], ["O", 0.3033, 0.0165, 0.1341], ["O", 0.0071, 0.1141, 0.8706], ["O", 0.4561, 0.2498, 0.109], ["Ti", 0.701, 0.6374, 0.8646], ["Ti", 0.4824, 0.0044, 0.4367], ["O", 0.7991, 0.8611, 0.0627], ["O", 0.8378, 0.4684, 0.5322], ["Ti", 0.7193, 0.1201, 0.357], ["O", 0.014, 0.8438, 0.7921], ["Ti", 0.8574, 0.6241, 0.5629], ["Ti", 0.0597, 0.9925, 0.7586], ["O", 0.2978, 0.2456, 0.9467], ["O", 0.7008, 0.6457, 0.0302], ["O", 0.176, 0.2051, 0.7374], ["O", 0.787, 0.2256, 0.9]]}, "run_times": ["r²SCAN and HSE06 on the channel's crystal in our DFT code (8 atoms): 49 s on 16 vCPUs (AMD EPYC).", "melt and quench of the insulator on the channel with PET-MAD, 10 runs (224 atoms): 510 to 1,160 s each on 16 vCPUs (AMD EPYC, Intel Xeon).", "r²SCAN relaxation of the stack in our DFT code, 10 runs (224 atoms): 182 to 476 s each on 16 vCPUs (AMD EPYC, Intel Xeon).", "melt, quench and vibrations of the glass with PET-MAD, on its energy's gradient, 6 runs (106 atoms): 3,571 to 3,688 s each on 4 vCPUs (AMD EPYC).", "r²SCAN relaxation of the glass in our DFT code, 6 runs (106 atoms): 154 to 580 s each on 16 vCPUs (AMD EPYC).", "levels of the glass in our DFT code, once with HSE06 and twice with dielectric-dependent PBE0, 6 runs (106 atoms): 345 to 562 s each on 16 vCPUs (AMD EPYC, Intel Xeon)."]}